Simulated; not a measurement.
{"material": "amorphous La₀.₈Dy₀.₂O₁.₅ on 4H-SiC", "family": "amorphous insulators on GaN and silicon carbide", "design": {"channel": "4H-SiC", "host": "La", "guest": "Dy", "share": 0.2, "nitrogen": 0}, "what": "one periodic stack of partly crystallised La₀.₈Dy₀.₂O₁.₅ and 4H-SiC(0001), with two interfaces", "formula": "Dy7La27C120H24O63Si120", "method": "Quenched from the melt with the learned potential PET-MAD, and partly relaxed in r²SCAN (our DFT code) with the channel's inner planes held. The barriers use this stack's line-up, HSE06 edges for the channel, and dielectric-dependent PBE0 edges for the vibrating glass. The channel is two mirrored halves, whose backs are capped with hydrogen and face each other across a gap.", "check_against_measurements": {"summary": "Barriers for holes were compared with 18 photoemission values from three groups, mostly of simple oxides on GaN. A change of insulator within one group's values was 0.63 eV off, against 1.03 eV for predicting no change, but among the metal oxides alone it was hardly better than predicting no change. Barriers for electrons failed the same check (1.6 eV off, no better than no change), and oxynitrides, the interface's own dipole and the other properties are unchecked.", "properties": {"barrier for holes": {"bar": "missed, with an error in a change of 0.63 eV, where 0.5 was allowed and predicting no change gives 1.03", "least_change_taken_as_resolved": "0.65 eV"}}, "failed": {"barrier for electrons": "an error in a change of 1.63 eV, against a bar of 0.50 and 1.60 for predicting no change"}}, "known_limit": "Against 12 measured cases on GaN and SiC, ten of this method's conduction edges were within about 0.8 eV, as often high as low. MgO's was about 3 eV too low, and that of an oxide of Al and Ti 1.5 eV too high. So a change in the barrier for electrons between insulators was no better than predicting none. Where our DFT code holds a lanthanide's 4f shell in the core, it uses pslibrary's PAW files with an added f projector. That projector was set by agreement with VASP, so a repeat in VASP isn't wholly independent.", "caveats": ["The learned potential treated Dy as Y. DFT has Dy with its 4f shell in the core, so the edges leave out any 4f levels.", "By our own rule, a cell is partly crystallised if its cations' strongest Bragg peak is over half a perfect crystal's. Glassy ones have 0.15 to 0.4 of it, and some lie between.", "The hybrid's gaps of these glasses can miss those of real films by about 2 eV either way. Silica's is 9.9 eV against a measured 8.9 (Afanas'ev and Stesmans, 2000), and MgO's barriers on GaN are 2.3 eV for holes and 0.1 for electrons, against a measured 1.2 and 2.8 (Supardan and colleagues, 2019)."], "caution": "Some of these results are doubtful; see the notes after them.", "quench_ps": 13.8, "partly_crystallised": true, "strongest_bragg_peak_of_the_cations": 0.719, "barriers_ev": {"electrons": -0.211, "holes": 2.062}, "r2scan_gap_at_one_k_point_ev": 1.253, "largest_force_left_ev_angstrom": 0.665, "structure_from_learned_potential": {"lattice_angstrom": [[9.228, 5.328, 0.0], [-9.228, 5.328, 0.0], [0.0, 0.0, 46.144]], "sites_fractional": [["Si", 0.0017, 0.499, 0.5961], ["Si", 0.1672, 0.8351, 0.5942], ["Si", 0.0007, 0.0004, 0.5946], ["Si", 0.1705, 0.3352, 0.5943], ["Si", 0.3331, 0.6676, 0.59], ["Si", 0.3354, 0.1714, 0.5946], ["Si", 0.5043, 0.5052, 0.5924], ["Si", 0.66, 0.8313, 0.5925], ["Si", 0.4965, 0.0013, 0.5937], ["Si", 0.6685, 0.3373, 0.5958], ["Si", 0.8351, 0.6729, 0.5943], ["Si", 0.8326, 0.1648, 0.5961], ["C", 0.1642, 0.6661, 0.5803], ["C", 0.3323, 0.0028, 0.5801], ["C", 0.1674, 0.168, 0.5805], ["C", 0.3344, 0.5012, 0.5793], ["C", 0.4973, 0.8363, 0.5786], ["C", 0.5025, 0.3356, 0.5804], ["C", 0.669, 0.6701, 0.5789], ["C", 0.8321, 0.9996, 0.5809], ["C", 0.6674, 0.1686, 0.5815], ["C", 0.8357, 0.5028, 0.5816], ["C", 0.0021, 0.8358, 0.58], ["C", 0.0003, 0.3324, 0.5815], ["Si", 0.1658, 0.6663, 0.5393], ["Si", 0.3329, 0.0008, 0.5395], ["Si", 0.1666, 0.1666, 0.5397], ["Si", 0.3332, 0.5, 0.5388], ["Si", 0.4994, 0.8338, 0.5384], ["Si", 0.5007, 0.3333, 0.5396], ["Si", 0.6677, 0.6673, 0.5389], ["Si", 0.8335, 0.0003, 0.5399], ["Si", 0.6671, 0.1674, 0.5401], ["Si", 0.8337, 0.5002, 0.5403], ["Si", 0.0003, 0.8339, 0.5395], ["Si", 0.9995, 0.3328, 0.5402], ["C", 0.1667, 0.5, 0.5258], ["C", 0.3333, 0.8333, 0.5258], ["C", 0.1667, 1.0, 0.5258], ["C", 0.3333, 0.3333, 0.5258], ["C", 0.5, 0.6667, 0.5258], ["C", 0.5, 0.1667, 0.5258], ["C", 0.6667, 0.5, 0.5258], ["C", 0.8333, 0.8333, 0.5258], ["C", 0.6667, 1.0, 0.5258], ["C", 0.8333, 0.3333, 0.5258], ["C", 0.0, 0.6667, 0.5258], ["C", 0.0, 0.1667, 0.5258], ["Si", 0.1667, 0.5, 0.4848], ["Si", 0.3333, 0.8333, 0.4848], ["Si", 0.1667, 1.0, 0.4848], ["Si", 0.3333, 0.3333, 0.4848], ["Si", 0.5, 0.6667, 0.4848], ["Si", 0.5, 0.1667, 0.4848], ["Si", 0.6667, 0.5, 0.4848], ["Si", 0.8333, 0.8333, 0.4848], ["Si", 0.6667, 1.0, 0.4848], ["Si", 0.8333, 0.3333, 0.4848], ["Si", 0.0, 0.6667, 0.4848], ["Si", 0.0, 0.1667, 0.4848], ["C", 0.1667, 0.6667, 0.4711], ["C", 0.3333, 0.0, 0.4711], ["C", 0.1667, 0.1667, 0.4711], ["C", 0.3333, 0.5, 0.4711], ["C", 0.5, 0.8333, 0.4711], ["C", 0.5, 0.3333, 0.4711], ["C", 0.6667, 0.6667, 0.4711], ["C", 0.8333, 0.0, 0.4711], ["C", 0.6667, 0.1667, 0.4711], ["C", 0.8333, 0.5, 0.4711], ["C", 0.0, 0.8333, 0.4711], ["C", 0.0, 0.3333, 0.4711], ["Si", 0.1667, 0.6667, 0.4302], ["Si", 0.3333, 0.0, 0.4302], ["Si", 0.1667, 0.1667, 0.4302], ["Si", 0.3333, 0.5, 0.4302], ["Si", 0.5, 0.8333, 0.4302], ["Si", 0.5, 0.3333, 0.4302], ["Si", 0.6667, 0.6667, 0.4302], ["Si", 0.8333, 0.0, 0.4302], ["Si", 0.6667, 0.1667, 0.4302], ["Si", 0.8333, 0.5, 0.4302], ["Si", 0.0, 0.8333, 0.4302], ["Si", 0.0, 0.3333, 0.4302], ["C", 1.0, 0.5, 0.4167], ["C", 0.1667, 0.8333, 0.4167], ["C", 0.0, 0.0, 0.4167], ["C", 0.1667, 0.3333, 0.4167], ["C", 0.3333, 0.6667, 0.4167], ["C", 0.3333, 0.1667, 0.4167], ["C", 0.5, 0.5, 0.4167], ["C", 0.6667, 0.8333, 0.4167], ["C", 0.5, 1.0, 0.4167], ["C", 0.6667, 0.3333, 0.4167], ["C", 0.8333, 0.6667, 0.4167], ["C", 0.8333, 0.1667, 0.4167], ["Si", 1.0, 0.5, 0.3756], ["Si", 0.1667, 0.8333, 0.3756], ["Si", 0.0, 0.0, 0.3756], ["Si", 0.1667, 0.3333, 0.3756], ["Si", 0.3333, 0.6667, 0.3756], ["Si", 0.3333, 0.1667, 0.3756], ["Si", 0.5, 0.5, 0.3756], ["Si", 0.6667, 0.8333, 0.3756], ["Si", 0.5, 1.0, 0.3756], ["Si", 0.6667, 0.3333, 0.3756], ["Si", 0.8333, 0.6667, 0.3756], ["Si", 0.8333, 0.1667, 0.3756], ["C", 0.1667, 0.6667, 0.362], ["C", 0.3333, 0.0, 0.362], ["C", 0.1667, 0.1667, 0.362], ["C", 0.3333, 0.5, 0.362], ["C", 0.5, 0.8333, 0.362], ["C", 0.5, 0.3333, 0.362], ["C", 0.6667, 0.6667, 0.362], ["C", 0.8333, 0.0, 0.362], ["C", 0.6667, 0.1667, 0.362], ["C", 0.8333, 0.5, 0.362], ["C", 0.0, 0.8333, 0.362], ["C", 0.0, 0.3333, 0.362], ["H", 0.1667, 0.6667, 0.3388], ["H", 0.3333, 0.0, 0.3388], ["H", 0.1667, 0.1667, 0.3388], ["H", 0.3333, 0.5, 0.3388], ["H", 0.5, 0.8333, 0.3388], ["H", 0.5, 0.3333, 0.3388], ["H", 0.6667, 0.6667, 0.3388], ["H", 0.8333, 0.0, 0.3388], ["H", 0.6667, 0.1667, 0.3388], ["H", 0.8333, 0.5, 0.3388], ["H", 0.0, 0.8333, 0.3388], ["H", 0.0, 0.3333, 0.3388], ["Si", 0.9922, 0.4985, 0.9992], ["Si", 0.1737, 0.8352, 0.9998], ["Si", 0.0012, 0.0023, 0.9987], ["Si", 0.163, 0.3394, 0.9997], ["Si", 0.3344, 0.6709, 0.9987], ["Si", 0.334, 0.1645, 0.9997], ["Si", 0.4883, 0.4938, 0.0006], ["Si", 0.6654, 0.8281, 0.9984], ["Si", 0.5057, 0.0072, 0.0001], ["Si", 0.6636, 0.3442, 0.001], ["Si", 0.8373, 0.6709, 0.9994], ["Si", 0.8326, 0.1667, 0.9985], ["C", 0.1646, 0.6644, 0.0128], ["C", 0.3364, 0.001, 0.014], ["C", 0.167, 0.1708, 0.0122], ["C", 0.3291, 0.5037, 0.0139], ["C", 0.5018, 0.836, 0.0125], ["C", 0.4946, 0.3322, 0.0146], ["C", 0.664, 0.6622, 0.0127], ["C", 0.8317, 0.9988, 0.0123], ["C", 0.6699, 0.1749, 0.0129], ["C", 0.8329, 0.5046, 0.0141], ["C", 0.0045, 0.8372, 0.0128], ["C", 0.9956, 0.3334, 0.0132], ["Si", 0.1663, 0.666, 0.0541], ["Si", 0.3339, 0.0001, 0.0547], ["Si", 0.1667, 0.1674, 0.0539], ["Si", 0.3324, 0.5008, 0.0546], ["Si", 0.5003, 0.8336, 0.054], ["Si", 0.4989, 0.3329, 0.055], ["Si", 0.6663, 0.6659, 0.0541], ["Si", 0.833, 0.9998, 0.0539], ["Si", 0.6676, 0.1683, 0.0543], ["Si", 0.8335, 0.501, 0.0548], ["Si", 0.0009, 0.8341, 0.0541], ["Si", 0.999, 0.3332, 0.0543], ["C", 0.1667, 0.5, 0.0681], ["C", 0.3333, 0.8333, 0.0681], ["C", 0.1667, 1.0, 0.0681], ["C", 0.3333, 0.3333, 0.0681], ["C", 0.5, 0.6667, 0.0681], ["C", 0.5, 0.1667, 0.0681], ["C", 0.6667, 0.5, 0.0681], ["C", 0.8333, 0.8333, 0.0681], ["C", 0.6667, 1.0, 0.0681], ["C", 0.8333, 0.3333, 0.0681], ["C", 0.0, 0.6667, 0.0681], ["C", 0.0, 0.1667, 0.0681], ["Si", 0.1667, 0.5, 0.1091], ["Si", 0.3333, 0.8333, 0.1091], ["Si", 0.1667, 1.0, 0.1091], ["Si", 0.3333, 0.3333, 0.1091], ["Si", 0.5, 0.6667, 0.1091], ["Si", 0.5, 0.1667, 0.1091], ["Si", 0.6667, 0.5, 0.1091], ["Si", 0.8333, 0.8333, 0.1091], ["Si", 0.6667, 1.0, 0.1091], ["Si", 0.8333, 0.3333, 0.1091], ["Si", 0.0, 0.6667, 0.1091], ["Si", 0.0, 0.1667, 0.1091], ["C", 0.1667, 0.6667, 0.1228], ["C", 0.3333, 0.0, 0.1228], ["C", 0.1667, 0.1667, 0.1228], ["C", 0.3333, 0.5, 0.1228], ["C", 0.5, 0.8333, 0.1228], ["C", 0.5, 0.3333, 0.1228], ["C", 0.6667, 0.6667, 0.1228], ["C", 0.8333, 0.0, 0.1228], ["C", 0.6667, 0.1667, 0.1228], ["C", 0.8333, 0.5, 0.1228], ["C", 0.0, 0.8333, 0.1228], ["C", 0.0, 0.3333, 0.1228], ["Si", 0.1667, 0.6667, 0.1637], ["Si", 0.3333, 0.0, 0.1637], ["Si", 0.1667, 0.1667, 0.1637], ["Si", 0.3333, 0.5, 0.1637], ["Si", 0.5, 0.8333, 0.1637], ["Si", 0.5, 0.3333, 0.1637], ["Si", 0.6667, 0.6667, 0.1637], ["Si", 0.8333, 0.0, 0.1637], ["Si", 0.6667, 0.1667, 0.1637], ["Si", 0.8333, 0.5, 0.1637], ["Si", 0.0, 0.8333, 0.1637], ["Si", 0.0, 0.3333, 0.1637], ["C", 1.0, 0.5, 0.1772], ["C", 0.1667, 0.8333, 0.1772], ["C", 0.0, 0.0, 0.1772], ["C", 0.1667, 0.3333, 0.1772], ["C", 0.3333, 0.6667, 0.1772], ["C", 0.3333, 0.1667, 0.1772], ["C", 0.5, 0.5, 0.1772], ["C", 0.6667, 0.8333, 0.1772], ["C", 0.5, 1.0, 0.1772], ["C", 0.6667, 0.3333, 0.1772], ["C", 0.8333, 0.6667, 0.1772], ["C", 0.8333, 0.1667, 0.1772], ["Si", 1.0, 0.5, 0.2183], ["Si", 0.1667, 0.8333, 0.2183], ["Si", 0.0, 0.0, 0.2183], ["Si", 0.1667, 0.3333, 0.2183], ["Si", 0.3333, 0.6667, 0.2183], ["Si", 0.3333, 0.1667, 0.2183], ["Si", 0.5, 0.5, 0.2183], ["Si", 0.6667, 0.8333, 0.2183], ["Si", 0.5, 1.0, 0.2183], ["Si", 0.6667, 0.3333, 0.2183], ["Si", 0.8333, 0.6667, 0.2183], ["Si", 0.8333, 0.1667, 0.2183], ["C", 0.1667, 0.6667, 0.2319], ["C", 0.3333, 0.0, 0.2319], ["C", 0.1667, 0.1667, 0.2319], ["C", 0.3333, 0.5, 0.2319], ["C", 0.5, 0.8333, 0.2319], ["C", 0.5, 0.3333, 0.2319], ["C", 0.6667, 0.6667, 0.2319], ["C", 0.8333, 0.0, 0.2319], ["C", 0.6667, 0.1667, 0.2319], ["C", 0.8333, 0.5, 0.2319], ["C", 0.0, 0.8333, 0.2319], ["C", 0.0, 0.3333, 0.2319], ["H", 0.1667, 0.6667, 0.2551], ["H", 0.3333, 0.0, 0.2551], ["H", 0.1667, 0.1667, 0.2551], ["H", 0.3333, 0.5, 0.2551], ["H", 0.5, 0.8333, 0.2551], ["H", 0.5, 0.3333, 0.2551], ["H", 0.6667, 0.6667, 0.2551], ["H", 0.8333, 0.0, 0.2551], ["H", 0.6667, 0.1667, 0.2551], ["H", 0.8333, 0.5, 0.2551], ["H", 0.0, 0.8333, 0.2551], ["H", 0.0, 0.3333, 0.2551], ["O", 0.9951, 0.8597, 0.7421], ["O", 0.0778, 0.0529, 0.9074], ["La", 0.7026, 0.4095, 0.7974], ["O", 0.8287, 0.1615, 0.9625], ["La", 0.0162, 0.0721, 0.8619], ["O", 0.365, 0.5678, 0.6833], ["O", 0.3355, 0.6778, 0.9625], ["O", 0.4421, 0.4237, 0.8982], ["O", 0.486, 0.0885, 0.9039], ["O", 0.0693, 0.3383, 0.8335], ["O", 0.7085, 0.2563, 0.8336], ["O", 0.3269, 0.7405, 0.7575], ["La", 0.0112, 0.8609, 0.7958], ["O", 0.4859, 0.9935, 0.6287], ["O", 0.8488, 0.6781, 0.9639], ["La", 0.7528, 0.6631, 0.7334], ["O", 0.2688, 0.2805, 0.7157], ["Dy", 0.1917, 0.79, 0.8557], ["O", 0.8365, 0.686, 0.6292], ["Dy", 0.3004, 0.4575, 0.8673], ["O", 0.6951, 0.6301, 0.6847], ["O", 0.6016, 0.2087, 0.7638], ["La", 0.7957, 0.651, 0.8623], ["O", 0.1858, 0.3431, 0.6293], ["O", 0.2641, 0.2368, 0.8532], ["O", 0.0218, 0.0771, 0.8067], ["O", 0.0992, 0.4803, 0.7202], ["O", 0.8313, 0.1605, 0.6317], ["O", 0.01, 0.4983, 0.6315], ["Dy", 0.4452, 0.2398, 0.7349], ["O", 0.6923, 0.7836, 0.8463], ["O", 0.6195, 0.9375, 0.8035], ["O", 0.5306, 0.4425, 0.8262], ["La", 0.4931, 0.243, 0.8678], ["O", 0.6561, 0.3709, 0.9658], ["Dy", 0.0674, 0.0933, 0.7333], ["O", 0.3101, 0.4805, 0.7857], ["O", 0.2301, 0.8318, 0.6885], ["O", 0.7272, 0.4127, 0.8933], ["La", 0.4505, 0.4119, 0.6677], ["La", 0.1469, 0.5537, 0.8034], ["O", 0.1864, 0.7372, 0.9048], ["La", 0.4252, 0.9638, 0.7899], ["La", 0.5572, 0.6763, 0.8067], ["O", 0.6038, 0.9374, 0.6789], ["La", 0.3857, 0.7704, 0.659], ["O", 0.9851, 0.5794, 0.8441], ["O", 0.8338, 0.3127, 0.6822], ["O", 0.0258, 0.8583, 0.8506], ["O", 0.3985, 0.9915, 0.8418], ["La", 0.6369, 0.5681, 0.9349], ["O", 0.4554, 0.4705, 0.9658], ["Dy", 0.1483, 0.5301, 0.9371], ["O", 0.1561, 0.3553, 0.964], ["La", 0.806, 0.9761, 0.9293], ["O", 0.0006, 0.0614, 0.688], ["La", 0.6838, 0.2335, 0.9351], ["O", 0.1723, 0.8335, 0.6292], ["O", 0.0023, 0.9969, 0.6299], ["O", 0.6724, 0.3417, 0.6315], ["O", 0.974, 0.4898, 0.9636], ["O", 0.1315, 0.4045, 0.898], ["La", 0.5866, 0.936, 0.8617], ["O", 0.8211, 0.1055, 0.88], ["O", 0.9193, 0.1561, 0.7513], ["La", 0.8552, 0.326, 0.7328], ["O", 0.2653, 0.1016, 0.7663], ["O", 0.54, 0.462, 0.7491], ["O", 0.9158, 0.4071, 0.7817], ["O", 0.523, 0.0249, 0.9647], ["O", 0.6279, 0.8191, 0.6267], ["La", 0.781, 0.8727, 0.6629], ["O", 0.3377, 0.1782, 0.63], ["La", 0.9076, 0.3626, 0.8681], ["La", 0.8523, 0.1579, 0.7993], ["O", 0.8153, 0.7607, 0.9053], ["O", 0.0039, 0.0034, 0.9631], ["O", 0.196, 0.8371, 0.9645], ["O", 0.3377, 0.1555, 0.9645], ["La", 0.8538, 0.5378, 0.6633], ["O", 0.5615, 0.8598, 0.9078], ["O", 0.3438, 0.6625, 0.8423], ["O", 0.6651, 0.81, 0.9631], ["La", 0.253, 0.2531, 0.9341], ["O", 0.7741, 0.6687, 0.7896], ["O", 0.5084, 0.5161, 0.6267], ["Dy", 0.3938, 0.8767, 0.9316], ["La", 0.0336, 0.2987, 0.6656], ["La", 0.1353, 0.7267, 0.7303], ["O", 0.496, 0.2163, 0.6894], ["La", 0.1895, 0.0032, 0.662], ["O", 0.8804, 0.5599, 0.7192], ["La", 0.3241, 0.5217, 0.7327], ["La", 0.0384, 0.837, 0.9315], ["O", 0.1813, 0.7942, 0.8032], ["La", 0.2744, 0.2686, 0.8033], ["Dy", 0.6305, 0.1475, 0.6619]]}, "structure_after_r2scan": {"lattice_angstrom": [[9.228, 5.328, 0.0], [-9.228, 5.328, 0.0], [0.0, 0.0, 46.144]], "sites_fractional": [["Si", 0.0025, 0.4965, 0.5944], ["Si", 0.1646, 0.8342, 0.5944], ["Si", 0.9993, 0.0011, 0.5947], ["Si", 0.1683, 0.3339, 0.5939], ["Si", 0.3316, 0.6657, 0.5844], ["Si", 0.334, 0.1703, 0.5953], ["Si", 0.5036, 0.5057, 0.5937], ["Si", 0.6651, 0.8314, 0.5927], ["Si", 0.4937, 0.9979, 0.5949], ["Si", 0.6683, 0.3351, 0.5966], ["Si", 0.8357, 0.6685, 0.5945], ["Si", 0.8314, 0.1633, 0.5941], ["C", 0.1647, 0.6669, 0.5799], ["C", 0.3315, 0.0015, 0.5809], ["C", 0.1673, 0.1674, 0.5807], ["C", 0.3337, 0.4997, 0.5793], ["C", 0.4988, 0.8347, 0.5796], ["C", 0.5021, 0.3359, 0.5816], ["C", 0.6692, 0.6678, 0.5796], ["C", 0.832, 0.9988, 0.5801], ["C", 0.6639, 0.1657, 0.5818], ["C", 0.8352, 0.4996, 0.5816], ["C", 0.0002, 0.8349, 0.5805], ["C", 0.9998, 0.3306, 0.5804], ["Si", 0.1656, 0.6668, 0.5383], ["Si", 0.3328, 0.0011, 0.5399], ["Si", 0.1662, 0.166, 0.5398], ["Si", 0.3332, 0.499, 0.5381], ["Si", 0.5003, 0.8342, 0.5381], ["Si", 0.5011, 0.3337, 0.5402], ["Si", 0.6681, 0.6667, 0.5393], ["Si", 0.8338, 0.9997, 0.5395], ["Si", 0.6658, 0.167, 0.5402], ["Si", 0.8329, 0.4991, 0.5402], ["Si", 1.0, 0.8342, 0.5397], ["Si", 0.9991, 0.3319, 0.5396], ["C", 0.1667, 0.5, 0.5258], ["C", 0.3333, 0.8333, 0.5258], ["C", 0.1667, 1.0, 0.5258], ["C", 0.3333, 0.3333, 0.5258], ["C", 0.5, 0.6667, 0.5258], ["C", 0.5, 0.1667, 0.5258], ["C", 0.6667, 0.5, 0.5258], ["C", 0.8333, 0.8333, 0.5258], ["C", 0.6667, 1.0, 0.5258], ["C", 0.8333, 0.3333, 0.5258], ["C", 0.0, 0.6667, 0.5258], ["C", 0.0, 0.1667, 0.5258], ["Si", 0.1667, 0.5, 0.4848], ["Si", 0.3333, 0.8333, 0.4848], ["Si", 0.1667, 1.0, 0.4848], ["Si", 0.3333, 0.3333, 0.4848], ["Si", 0.5, 0.6667, 0.4848], ["Si", 0.5, 0.1667, 0.4848], ["Si", 0.6667, 0.5, 0.4848], ["Si", 0.8333, 0.8333, 0.4848], ["Si", 0.6667, 1.0, 0.4848], ["Si", 0.8333, 0.3333, 0.4848], ["Si", 0.0, 0.6667, 0.4848], ["Si", 0.0, 0.1667, 0.4848], ["C", 0.1667, 0.6667, 0.4711], ["C", 0.3333, 0.0, 0.4711], ["C", 0.1667, 0.1667, 0.4711], ["C", 0.3333, 0.5, 0.4711], ["C", 0.5, 0.8333, 0.4711], ["C", 0.5, 0.3333, 0.4711], ["C", 0.6667, 0.6667, 0.4711], ["C", 0.8333, 0.0, 0.4711], ["C", 0.6667, 0.1667, 0.4711], ["C", 0.8333, 0.5, 0.4711], ["C", 0.0, 0.8333, 0.4711], ["C", 0.0, 0.3333, 0.4711], ["Si", 0.1667, 0.6667, 0.4302], ["Si", 0.3333, 0.0, 0.4302], ["Si", 0.1667, 0.1667, 0.4302], ["Si", 0.3333, 0.5, 0.4302], ["Si", 0.5, 0.8333, 0.4302], ["Si", 0.5, 0.3333, 0.4302], ["Si", 0.6667, 0.6667, 0.4302], ["Si", 0.8333, 0.0, 0.4302], ["Si", 0.6667, 0.1667, 0.4302], ["Si", 0.8333, 0.5, 0.4302], ["Si", 0.0, 0.8333, 0.4302], ["Si", 0.0, 0.3333, 0.4302], ["C", 1.0, 0.5, 0.4167], ["C", 0.1667, 0.8333, 0.4167], ["C", 0.0, 0.0, 0.4167], ["C", 0.1667, 0.3333, 0.4167], ["C", 0.3333, 0.6667, 0.4167], ["C", 0.3333, 0.1667, 0.4167], ["C", 0.5, 0.5, 0.4167], ["C", 0.6667, 0.8333, 0.4167], ["C", 0.5, 1.0, 0.4167], ["C", 0.6667, 0.3333, 0.4167], ["C", 0.8333, 0.6667, 0.4167], ["C", 0.8333, 0.1667, 0.4167], ["Si", 1.0, 0.5, 0.3756], ["Si", 0.1667, 0.8333, 0.3756], ["Si", 0.0, 0.0, 0.3756], ["Si", 0.1667, 0.3333, 0.3756], ["Si", 0.3333, 0.6667, 0.3756], ["Si", 0.3333, 0.1667, 0.3756], ["Si", 0.5, 0.5, 0.3756], ["Si", 0.6667, 0.8333, 0.3756], ["Si", 0.5, 1.0, 0.3756], ["Si", 0.6667, 0.3333, 0.3756], ["Si", 0.8333, 0.6667, 0.3756], ["Si", 0.8333, 0.1667, 0.3756], ["C", 0.1667, 0.6667, 0.362], ["C", 0.3333, 0.0, 0.362], ["C", 0.1667, 0.1667, 0.362], ["C", 0.3333, 0.5, 0.362], ["C", 0.5, 0.8333, 0.362], ["C", 0.5, 0.3333, 0.362], ["C", 0.6667, 0.6667, 0.362], ["C", 0.8333, 0.0, 0.362], ["C", 0.6667, 0.1667, 0.362], ["C", 0.8333, 0.5, 0.362], ["C", 0.0, 0.8333, 0.362], ["C", 0.0, 0.3333, 0.362], ["H", 0.1667, 0.6667, 0.3388], ["H", 0.3333, 0.0, 0.3388], ["H", 0.1667, 0.1667, 0.3388], ["H", 0.3333, 0.5, 0.3388], ["H", 0.5, 0.8333, 0.3388], ["H", 0.5, 0.3333, 0.3388], ["H", 0.6667, 0.6667, 0.3388], ["H", 0.8333, 0.0, 0.3388], ["H", 0.6667, 0.1667, 0.3388], ["H", 0.8333, 0.5, 0.3388], ["H", 0.0, 0.8333, 0.3388], ["H", 0.0, 0.3333, 0.3388], ["Si", 0.9953, 0.4997, 0.9996], ["Si", 0.1763, 0.834, 0.0003], ["Si", 0.0025, 0.9999, 0.9996], ["Si", 0.1645, 0.3356, 0.0001], ["Si", 0.3342, 0.666, 0.9995], ["Si", 0.3372, 0.1633, 0.0008], ["Si", 0.49, 0.4907, 0.0011], ["Si", 0.6667, 0.8306, 0.9996], ["Si", 0.505, 0.0041, 0.0005], ["Si", 0.6649, 0.3422, 0.0017], ["Si", 0.8339, 0.6679, 0.9994], ["Si", 0.8339, 0.1674, 0.999], ["C", 0.1664, 0.6636, 0.0133], ["C", 0.3373, 0.9993, 0.0147], ["C", 0.1685, 0.1684, 0.0127], ["C", 0.3303, 0.5003, 0.0142], ["C", 0.5011, 0.8337, 0.013], ["C", 0.4968, 0.3312, 0.0154], ["C", 0.6635, 0.6624, 0.0129], ["C", 0.8338, 0.9998, 0.0128], ["C", 0.67, 0.1725, 0.0131], ["C", 0.8342, 0.5038, 0.0142], ["C", 0.0043, 0.834, 0.0127], ["C", 0.9977, 0.3333, 0.0132], ["Si", 0.1665, 0.6657, 0.0543], ["Si", 0.3341, 0.9998, 0.0549], ["Si", 0.167, 0.1671, 0.0541], ["Si", 0.3325, 0.5002, 0.0547], ["Si", 0.4999, 0.833, 0.0542], ["Si", 0.4992, 0.3328, 0.0553], ["Si", 0.666, 0.6655, 0.0541], ["Si", 0.8334, 0.0001, 0.0541], ["Si", 0.6676, 0.1679, 0.0543], ["Si", 0.8339, 0.5011, 0.0547], ["Si", 0.0009, 0.8332, 0.054], ["Si", 0.9993, 0.3332, 0.0542], ["C", 0.1667, 0.5, 0.0681], ["C", 0.3333, 0.8333, 0.0681], ["C", 0.1667, 1.0, 0.0681], ["C", 0.3333, 0.3333, 0.0681], ["C", 0.5, 0.6667, 0.0681], ["C", 0.5, 0.1667, 0.0681], ["C", 0.6667, 0.5, 0.0681], ["C", 0.8333, 0.8333, 0.0681], ["C", 0.6667, 1.0, 0.0681], ["C", 0.8333, 0.3333, 0.0681], ["C", 0.0, 0.6667, 0.0681], ["C", 0.0, 0.1667, 0.0681], ["Si", 0.1667, 0.5, 0.1091], ["Si", 0.3333, 0.8333, 0.1091], ["Si", 0.1667, 1.0, 0.1091], ["Si", 0.3333, 0.3333, 0.1091], ["Si", 0.5, 0.6667, 0.1091], ["Si", 0.5, 0.1667, 0.1091], ["Si", 0.6667, 0.5, 0.1091], ["Si", 0.8333, 0.8333, 0.1091], ["Si", 0.6667, 1.0, 0.1091], ["Si", 0.8333, 0.3333, 0.1091], ["Si", 0.0, 0.6667, 0.1091], ["Si", 0.0, 0.1667, 0.1091], ["C", 0.1667, 0.6667, 0.1228], ["C", 0.3333, 0.0, 0.1228], ["C", 0.1667, 0.1667, 0.1228], ["C", 0.3333, 0.5, 0.1228], ["C", 0.5, 0.8333, 0.1228], ["C", 0.5, 0.3333, 0.1228], ["C", 0.6667, 0.6667, 0.1228], ["C", 0.8333, 0.0, 0.1228], ["C", 0.6667, 0.1667, 0.1228], ["C", 0.8333, 0.5, 0.1228], ["C", 0.0, 0.8333, 0.1228], ["C", 0.0, 0.3333, 0.1228], ["Si", 0.1667, 0.6667, 0.1637], ["Si", 0.3333, 0.0, 0.1637], ["Si", 0.1667, 0.1667, 0.1637], ["Si", 0.3333, 0.5, 0.1637], ["Si", 0.5, 0.8333, 0.1637], ["Si", 0.5, 0.3333, 0.1637], ["Si", 0.6667, 0.6667, 0.1637], ["Si", 0.8333, 0.0, 0.1637], ["Si", 0.6667, 0.1667, 0.1637], ["Si", 0.8333, 0.5, 0.1637], ["Si", 0.0, 0.8333, 0.1637], ["Si", 0.0, 0.3333, 0.1637], ["C", 1.0, 0.5, 0.1772], ["C", 0.1667, 0.8333, 0.1772], ["C", 0.0, 0.0, 0.1772], ["C", 0.1667, 0.3333, 0.1772], ["C", 0.3333, 0.6667, 0.1772], ["C", 0.3333, 0.1667, 0.1772], ["C", 0.5, 0.5, 0.1772], ["C", 0.6667, 0.8333, 0.1772], ["C", 0.5, 1.0, 0.1772], ["C", 0.6667, 0.3333, 0.1772], ["C", 0.8333, 0.6667, 0.1772], ["C", 0.8333, 0.1667, 0.1772], ["Si", 1.0, 0.5, 0.2183], ["Si", 0.1667, 0.8333, 0.2183], ["Si", 0.0, 0.0, 0.2183], ["Si", 0.1667, 0.3333, 0.2183], ["Si", 0.3333, 0.6667, 0.2183], ["Si", 0.3333, 0.1667, 0.2183], ["Si", 0.5, 0.5, 0.2183], ["Si", 0.6667, 0.8333, 0.2183], ["Si", 0.5, 1.0, 0.2183], ["Si", 0.6667, 0.3333, 0.2183], ["Si", 0.8333, 0.6667, 0.2183], ["Si", 0.8333, 0.1667, 0.2183], ["C", 0.1667, 0.6667, 0.2319], ["C", 0.3333, 0.0, 0.2319], ["C", 0.1667, 0.1667, 0.2319], ["C", 0.3333, 0.5, 0.2319], ["C", 0.5, 0.8333, 0.2319], ["C", 0.5, 0.3333, 0.2319], ["C", 0.6667, 0.6667, 0.2319], ["C", 0.8333, 0.0, 0.2319], ["C", 0.6667, 0.1667, 0.2319], ["C", 0.8333, 0.5, 0.2319], ["C", 0.0, 0.8333, 0.2319], ["C", 0.0, 0.3333, 0.2319], ["H", 0.1667, 0.6667, 0.2551], ["H", 0.3333, 0.0, 0.2551], ["H", 0.1667, 0.1667, 0.2551], ["H", 0.3333, 0.5, 0.2551], ["H", 0.5, 0.8333, 0.2551], ["H", 0.5, 0.3333, 0.2551], ["H", 0.6667, 0.6667, 0.2551], ["H", 0.8333, 0.0, 0.2551], ["H", 0.6667, 0.1667, 0.2551], ["H", 0.8333, 0.5, 0.2551], ["H", 0.0, 0.8333, 0.2551], ["H", 0.0, 0.3333, 0.2551], ["O", 0.0166, 0.8201, 0.7436], ["O", 0.078, 0.0312, 0.91], ["La", 0.7167, 0.3627, 0.7951], ["O", 0.831, 0.1645, 0.9626], ["La", 0.0281, 0.0211, 0.8633], ["O", 0.435, 0.5715, 0.6884], ["O", 0.3343, 0.6637, 0.9633], ["O", 0.4391, 0.4265, 0.9019], ["O", 0.4903, 0.0605, 0.9047], ["O", 0.0857, 0.2954, 0.8332], ["O", 0.7136, 0.2005, 0.83], ["O", 0.3634, 0.7081, 0.758], ["La", 0.0274, 0.8165, 0.7969], ["O", 0.4789, 0.9793, 0.6303], ["O", 0.8364, 0.6757, 0.9639], ["La", 0.7777, 0.6281, 0.7335], ["O", 0.2871, 0.2435, 0.7137], ["Dy", 0.2024, 0.7408, 0.857], ["O", 0.8384, 0.6725, 0.6298], ["Dy", 0.2951, 0.4184, 0.8681], ["O", 0.7249, 0.5917, 0.6845], ["O", 0.6179, 0.1641, 0.7611], ["La", 0.802, 0.5964, 0.8637], ["O", 0.185, 0.3461, 0.629], ["O", 0.2782, 0.1981, 0.8555], ["O", 0.0314, 0.0288, 0.8078], ["O", 0.1277, 0.456, 0.7253], ["O", 0.8296, 0.1572, 0.6295], ["O", 0.0222, 0.499, 0.6292], ["Dy", 0.4628, 0.2024, 0.7341], ["O", 0.6651, 0.6993, 0.8476], ["O", 0.6388, 0.8846, 0.8035], ["O", 0.54, 0.3792, 0.823], ["La", 0.5022, 0.1829, 0.8635], ["O", 0.6592, 0.3676, 0.9668], ["Dy", 0.0901, 0.0521, 0.7333], ["O", 0.3289, 0.4409, 0.7873], ["O", 0.2557, 0.7993, 0.689], ["O", 0.7326, 0.3613, 0.8874], ["La", 0.4828, 0.3926, 0.6662], ["La", 0.1585, 0.5112, 0.8033], ["O", 0.1944, 0.7139, 0.906], ["La", 0.4511, 0.9202, 0.7896], ["La", 0.5741, 0.6248, 0.8041], ["O", 0.6334, 0.929, 0.6796], ["La", 0.4275, 0.7497, 0.6616], ["O", 0.9977, 0.5331, 0.8431], ["O", 0.8575, 0.287, 0.6816], ["O", 0.0375, 0.8115, 0.8504], ["O", 0.4114, 0.9416, 0.8419], ["La", 0.6173, 0.6081, 0.9343], ["O", 0.4584, 0.463, 0.9664], ["Dy", 0.1492, 0.5125, 0.9369], ["O", 0.1577, 0.3443, 0.9643], ["La", 0.8322, 0.9921, 0.9315], ["O", 0.0168, 0.9997, 0.6886], ["La", 0.6742, 0.2307, 0.9362], ["O", 0.1615, 0.8241, 0.6294], ["O", 0.9952, 0.0058, 0.6302], ["O", 0.6735, 0.3366, 0.6328], ["O", 0.9857, 0.4979, 0.9637], ["O", 0.1227, 0.3713, 0.8983], ["La", 0.59, 0.8674, 0.8625], ["O", 0.8265, 0.052, 0.8774], ["O", 0.9469, 0.1196, 0.7507], ["La", 0.8831, 0.29, 0.7322], ["O", 0.2844, 0.0729, 0.7651], ["O", 0.5616, 0.4233, 0.7487], ["O", 0.9307, 0.3577, 0.7818], ["O", 0.5226, 0.0155, 0.9651], ["O", 0.6439, 0.8236, 0.6274], ["La", 0.7968, 0.8267, 0.6618], ["O", 0.3377, 0.1764, 0.6309], ["La", 0.911, 0.3102, 0.8663], ["La", 0.8666, 0.1113, 0.7989], ["O", 0.8271, 0.725, 0.9032], ["O", 0.0056, 0.9987, 0.964], ["O", 0.2049, 0.8358, 0.9653], ["O", 0.3463, 0.1525, 0.9658], ["La", 0.8877, 0.52, 0.6634], ["O", 0.5636, 0.8138, 0.9099], ["O", 0.333, 0.6211, 0.8448], ["O", 0.6698, 0.8242, 0.9641], ["La", 0.2622, 0.2436, 0.935], ["O", 0.7904, 0.6261, 0.7894], ["O", 0.4982, 0.5222, 0.6283], ["Dy", 0.4028, 0.8582, 0.9327], ["La", 0.0227, 0.2188, 0.6611], ["La", 0.1639, 0.6945, 0.732], ["O", 0.4944, 0.1715, 0.6873], ["La", 0.235, 0.988, 0.6643], ["O", 0.9057, 0.526, 0.7213], ["La", 0.3477, 0.4829, 0.734], ["La", 0.0345, 0.8088, 0.9335], ["O", 0.1998, 0.753, 0.8003], ["La", 0.2828, 0.2254, 0.8049], ["Dy", 0.6476, 0.1291, 0.661]]}, "definitions": "The barrier for holes is the channel's valence edge less the insulator's, and that for electrons is the insulator's conduction edge less the channel's. By our own rule, the glass's valence edge passes over one filled level for every 20 anions, which in oxides usually puts it 0.2 to 0.7 eV under the highest, and with nitrogen can put it further. Its conduction edge passes over up to as many empty levels that are spread over fewer than ten atoms.", "notes_on_the_results": {"caveats": ["Half or more of this design's stacks partly crystallised, so its mean barriers aren't those of a wholly amorphous insulator."]}, "run_times": ["r²SCAN and HSE06 on the channel's crystal in our DFT code (8 atoms): 8 s on 16 vCPUs (Intel Xeon).", "melt, quench and vibrations of the glass with PET-MAD, 6 runs (90 atoms): 1,246 to 1,771 s each on 4 vCPUs (AMD EPYC).", "r²SCAN relaxation of the glass in our DFT code, 6 runs (90 atoms): 284 to 1,079 s each on 16 vCPUs (Intel Xeon).", "levels of the glass in our DFT code, once with HSE06 and twice with dielectric-dependent PBE0, 6 runs (90 atoms): 351 to 621 s each on 16 vCPUs (Intel Xeon).", "melt and quench of the insulator on the channel with PET-MAD, 10 runs (265 atoms): 593 to 5,757 s each on 16 vCPUs (AMD EPYC, Intel Xeon).", "r²SCAN relaxation of the stack in our DFT code, 10 runs (361 atoms): 213 to 1,081 s each on 16 vCPUs (Intel Xeon)."]}